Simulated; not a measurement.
{"formula": "CaCuN", "space_group": "P4_2/mmc", "property": "point defect", "of": {"defect": "interstitial N"}, "method": {"name": "HSE06 supercell at one k-point, with the atoms held where r²SCAN left them after a search in PBEsol, and corrected for its size", "program": "VASP 6.6.1, with our DFT code for the band gap and the permittivities, and pydefect 0.10.1 for the correction"}, "notes": ["Charges from +1 to −3 were calculated, in a supercell of 48 atoms whose images lie 10.0 Å apart. There, at one mean-value k-point, away from Γ, VASP relaxed 15 defect structures with PBEsol, and then, with r²SCAN, the best at each charge that the defect held. A relaxation stops, often at its first step in the second functional, once it is predicted to gain under 4 meV more in the first or 8 meV in the second, and that gain is counted. One that runs out of steps may have up to 50 meV left. The size correction (after Kumagai and Oba) uses a static permittivity of 12.2 to 17.6 by axis, from our DFT code's perturbation theory with r²SCAN. That functional gives this crystal a direct gap of only 0.51 eV, so the permittivity is a rough one, from a coarse k-mesh that avoids the points of high symmetry.", "Each charge's spin was chosen at a k-point that splits degenerate levels, and in PBEsol unless another came close there, so a higher one may be the true one. Only its likeliest places were calculated, so a lower one may have been missed. Only the nearest neighbours are listed, so longer bonds may be left out."], "caution": "Some of these results are doubtful; see the notes after them.", "values": {"host_band_gap_eV": 1.38, "stable_charges": [0, -1], "further_charges_may_be_stable": true, "transition_levels": [{"charges": "0/-1", "above_valence_band_eV": 1.23, "below_conduction_band_eV": 0.15}]}, "structure": {"cell": {"a": 3.667, "c": 6.755}, "sites": [["Ca", "2e", 0, 0, 0.25], ["Cu", "2b", 0.5, 0.5, 0], ["N", "2c", 0, 0.5, 0]], "relaxed_in": "r²SCAN", "starting_structure": "a calculated one from the Alexandria database"}, "ground_state": {"method": "r²SCAN", "program": "our DFT code", "energy_above_hull_meV_per_atom": 0, "magnetic_order": "none"}, "notes_on_the_results": {"notes": ["VASP then ran HSE06 on five of the defect's structures and on the perfect cell, with the atoms held. Those are the states that were stable in r²SCAN or might become so, and the hybrid hasn't tested any other charge. The valence-band top is the perfect cell's highest level, moved by r²SCAN's step from its k-point to the true top, and the gap of 1.4 eV is HSE06's by our DFT code.", "A charge of +1 isn't counted, since its last carriers may belong to the host, and stay near the defect only in so small a cell. But it may be a real state of the defect.", "As the Fermi level rises through the gap, the defect's charge seems to go from +1 to 0, then −1. (+1/0) isn't settled, and came out 0.52 eV above the valence-band top and 0.86 eV below the conduction-band bottom. (0/−1) lies 1.23 eV above the valence-band top and 0.15 eV below the conduction-band bottom.", "Counting from the valence-band top, the study from r²SCAN's energies, in the same gap, has (0/−1) at 0.69 eV.", "At a charge of −1, it has 2 Cu at 1.89 Å and 4 Ca at 2.38 Å. At a charge of 0, with one unpaired electron and 61% of the atoms' spin on two N, it has 1 N at 1.37 Å. At a charge of +1, it has 1 N at 1.33 Å.", "At a charge of +1, HSE06 leaves a force of 2.3 eV/Å, net of any in the perfect cell, on an atom, so that state might gain up to some tenths of an eV by relaxing.", "The remaining notes are on the crystal's structure and ground state.", "In r²SCAN, a gap as narrow as this crystal's is often half the real one, or less."], "on_the_method": {"known_error": "This sort of defect wasn't checked systematically, but donors' levels deeper than 0.1 eV were 0.3 eV from measured ones on average, and anion vacancies' 0.5 eV."}}, "run_times": {"this_property": ["Our DFT code, r²SCAN single point (6 atoms, 100 k-points): 5 s on 4 vCPUs (Intel Xeon).", "Our DFT code, HSE06 single point with band energies (6 atoms, 216 k-points, bands at 2 k-points): 54 s on 16 vCPUs (Intel Xeon).", "Our DFT code, r²SCAN single point with band energies (6 atoms, 216 k-points, bands at 4 k-points): 5 s on 4 vCPUs (Intel Xeon).", "Our DFT code, r²SCAN DFPT permittivity and Born charges with their ground state (6 atoms, 108 k-points): 2.1 min on 4 vCPUs (Intel Xeon).", "Our DFT code, r²SCAN DFPT Γ-point phonons with their ground state (6 atoms, 108 k-points): 4.4 min on 4 vCPUs (Intel Xeon).", "pydefect, finite-size charge corrections, 24 runs: 2 to 3 s each on 4 vCPUs (AMD EPYC), summing to 55 s.", "Its runs, timed or not, include those on the perfect crystal, and the semilocal search for the defect's structures."]}}